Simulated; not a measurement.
{"title": "GaCH₃(g) + NH₂* → NH(GaH(CH₃))*, at a surface Al atom on otherwise H-covered AlN(0001)", "sort": "insertion in a surface bond", "process": "epitaxy on AlN from the vapour, or its doping, pretreatment or contamination", "equation": "GaCH₃(g) + NH₂* → NH(GaH(CH₃))*", "surface": "H-covered AlN(0001): the face that ends in Al. Three top atoms in four bear H, except at the reacting site. The site is two neighbouring top atoms (Al and Al), of which the first bears NH₂ and the second H. The step takes place at the first of those two atoms. In the equation, * marks a group on the surface.", "molecules": ["monomethylgallium"], "series": [{"series": "insertion in a surface bond, as the crystal changes (reaction: GaCH₃(g) + NH₂* → NH(GaH(CH₃))*; face: (0001); cover of the other sites: H; other atom's group: H)", "what_changes": "the crystal", "here": "AlN, at a surface Al atom, with one top atom in four uncovered"}, {"series": "insertion in a surface bond, as the reaction changes (crystal: AlN; face: (0001); cover of the other sites: H; other atom's group: H; at a surface Al atom, with one top atom in four uncovered)", "what_changes": "the reaction", "here": "GaCH₃(g) + NH₂* → NH(GaH(CH₃))*"}], "method": {"slab": "The slab has 8 atomic layers, and was built at the bulk's r²SCAN+rVV10 lattice constants. Its lowest two layers are held, as is the underside's ending of H on three dangling bonds in four and BF₃ on the fourth. The top's reconstruction and cover were chosen, and weren't tested against others. For this record DFT relaxed all but the 45 held atoms of the slab's 128 (Al₄₈B₃N₄₉H₁₉F₉), in a periodic cell of 10.75 by 10.75 Å at 120° (1.00 nm²) that is 27.5 Å high.", "dft": "Plane-wave PAW DFT in our DFT code, with a cutoff of 570 eV (around which the plane waves fade out), a 2×2 mesh of k-points shifted from Γ by 0.5 and 0.5 of a step, Gaussian smearing of 0.02 eV and a dipole correction. Each gas is one molecule in a box, at the same cutoff. Structures were converged on r²SCAN+rVV10's own forces, to 0.03 eV/Å unless a doubt says otherwise, by our optimiser, in which a learned potential only chooses the next point. Each energy is then a single point with a search for lower electronic states, magnetic ones included. The values in HSE06-D3(BJ), rev-vdW-DF2 and RPBE are such single points on r²SCAN+rVV10's structures, and not those methods' own minima or saddles. RPBE has no dispersion term, so can put a state that dispersion binds, as it does a large adsorbed molecule, far too high.", "search": "Paths were searched with the potential PET-MAD (PET-MAD-S 1.6, learned from r²SCAN without spin), with D3(BJ) added. From 2 choices of reacting atoms it relaxed 112 poses with the bonds half made, tried to climb from 16 of them to saddles, and drove the bonds from 26 other starts, and found 7 paths, repeats included. 2 of the lowest paths were then tried in DFT. The record gives one that runs downhill from the gas if there is one, and otherwise the lowest, preferring those without side reactions. Each saddle has a negative curvature in DFT, and was followed down on both sides. A lower path, or another reaction altogether, may exist. Any barrier between the gas and the path's start wasn't searched for in DFT.", "zero_point_terms": "They are harmonic, from the vibrations of 10 atoms at and around the reacting bonds, with all the others held. Each is for r²SCAN+rVV10's own states, and needn't suit a method whose value is between others.", "warnings": "The optimiser's points go through the program's interface for dynamics, which can warn of a trajectory's energy whenever the search jumps to an unrelated structure. A real change of electronic state at a given structure shows against its single point, and is then listed as a doubt."}, "known_errors": ["This sort of step hasn't been checked against measurements. Where 17 of our saddles' energies from the gas were set against experiments, mostly for small molecules on silicon and metals, r²SCAN+rVV10 was off by 0.38 eV on average (70% of their mean size), and too low in 16. On the same structures the error was 0.30 eV (55%) in rev-vdW-DF2, 0.28 eV (51%) in RPBE.", "In 94 random steps of this kind, a second search with two to four times the tries found a path more than 0.1 eV lower, or one with no barrier, in 6, where barriers averaged 1.0 eV. Six slower ones hadn't ended, and neither search can find a mechanism that wasn't among its routes.", "On our structures, mostly of non-metals, VASP's single points repeated 133 of r²SCAN+rVV10's barriers to 0.008 eV on average (1% of their mean size), and 159 reaction energies to 0.012 eV (1%). A finer k-mesh moved such values by under 0.01 eV on average (under 1%), and by 0.17 eV at most.", "Energies are electronic ones, extrapolated to no smearing, with no zero-point, thermal or entropy terms and no spin–orbit coupling. They hold for this slab and coverage, and the slab's size wasn't varied for this case."], "doubts": ["Some of these results are doubtful; see the notes after them."], "reacting_bonds": {"site_and_mechanism": "the Ga atom enters the N–H bond", "bonds_to_form": ["Ga129–N126", "Ga129–H127"], "bonds_to_break": ["N126–H127"]}, "outcome": "Two saddles were found on the path.", "values": [{"quantity": "barrier", "definition": "The energy of saddle 1 less that of the adsorbed complex. The path itself starts 1.05 eV above the latter, and no barrier between those two was calculated. The barrier leaves out saddle 2, since intermediate 1 already has the bonding of the path's end, but for which of some like atoms is which.", "eV": {"r²SCAN+rVV10": 1.15, "HSE06-D3(BJ)": 1.1, "rev-vdW-DF2": 0.85, "RPBE": 0.91}, "agreement": "The slab's 3 methods with dispersion span 0.30 eV, or 26% of r²SCAN+rVV10's value.", "zero_point_term_to_add_eV": {"r²SCAN+rVV10": -0.18}}, {"quantity": "saddle's energy from the gas", "definition": "The energy of saddle 1 less that of the reactants apart. It's negative where the saddle lies below the gas's level.", "eV": {"r²SCAN+rVV10": -0.08, "HSE06-D3(BJ)": 0.0, "rev-vdW-DF2": 0.2, "RPBE": 0.71}, "agreement": "The slab's 3 methods with dispersion disagree on the sign, and span 0.28 eV. RPBE, without dispersion, has the opposite sign to r²SCAN+rVV10.", "zero_point_term_to_add_eV": {"r²SCAN+rVV10": -0.08}}, {"quantity": "reverse barrier", "definition": "The energy of saddle 1 less that of the path's end. It's the largest such rise on the way back from the path's end.", "eV": {"r²SCAN+rVV10": 2.24, "HSE06-D3(BJ)": 2.27, "rev-vdW-DF2": 2.03, "RPBE": 2.03}, "agreement": "The slab's 3 methods with dispersion span 0.24 eV, or 11% of r²SCAN+rVV10's value.", "zero_point_term_to_add_eV": {"r²SCAN+rVV10": -0.06}}, {"quantity": "adsorption energy, with the surface already a radical", "definition": "The energy of the adsorbed complex less that of the reactants apart. In that state the surface already has unpaired spins, so the gas isn't merely adsorbed. Only places near the reacting sites were searched.", "eV": {"r²SCAN+rVV10": -1.22, "HSE06-D3(BJ)": -1.09, "rev-vdW-DF2": -0.65, "RPBE": -0.2}, "agreement": "The slab's 3 methods with dispersion agree on the sign, and span 0.57 eV, or 47% of r²SCAN+rVV10's value. RPBE, without dispersion, has the same sign as r²SCAN+rVV10.", "zero_point_term_to_add_eV": {"r²SCAN+rVV10": 0.11}}, {"quantity": "reaction energy", "definition": "The energy of the path's end less that of the reactants apart. It's negative where the step releases energy. The product is the minimum in which this path ends, and may not be the lowest.", "eV": {"r²SCAN+rVV10": -2.32, "HSE06-D3(BJ)": -2.27, "rev-vdW-DF2": -1.83, "RPBE": -1.32}, "agreement": "The slab's 3 methods with dispersion agree on the sign, and span 0.49 eV, or 21% of r²SCAN+rVV10's value. RPBE, without dispersion, has the same sign as r²SCAN+rVV10.", "zero_point_term_to_add_eV": {"r²SCAN+rVV10": -0.02}}], "rate_constants": {"about": "log₁₀ of rates in s⁻¹ over one saddle at one site, by harmonic transition-state theory. Each takes its method's energies, and r²SCAN+rVV10's quantum vibrations of the atoms that the zero-point terms cover, with those under 50 cm⁻¹ raised to that. The spread is that of the methods with dispersion. It isn't the whole error, since tunnelling, other paths, anharmonic motion and the other atoms' entropy are left out. None is given where a barrier is too low for the theory, or from a molecule that the method binds by under 3kT. They haven't been checked against measurements, and aren't rates of growth or etching.", "tables": [{"of": "From the gas over saddle 1. It's for a free site and an ideal gas at 1 Torr, and holds while adsorbed molecules mostly desorb again. None is given where they would mostly fill the site.", "rates": [{"celsius": 1100, "log10_per_second": {"r²SCAN+rVV10": 2.3, "HSE06-D3(BJ)": 2.0, "rev-vdW-DF2": 1.3, "RPBE": -0.6}, "spread_in_decades": 1.0}, {"celsius": 1350, "log10_per_second": {"r²SCAN+rVV10": 2.4, "HSE06-D3(BJ)": 2.2, "rev-vdW-DF2": 1.5, "RPBE": 0.0}, "spread_in_decades": 0.9}, {"celsius": 1600, "log10_per_second": {"r²SCAN+rVV10": 2.5, "HSE06-D3(BJ)": 2.3, "rev-vdW-DF2": 1.7, "RPBE": 0.3}, "spread_in_decades": 0.8}]}, {"of": "From the adsorbed complex over saddle 1. The molecule can desorb instead, so this doesn't rank gases by how readily they react.", "rates": [{"celsius": 1100, "log10_per_second": {"r²SCAN+rVV10": 9.3, "HSE06-D3(BJ)": 9.5, "rev-vdW-DF2": 10.4, "RPBE": null}, "spread_in_decades": 1.1}, {"celsius": 1350, "log10_per_second": {"r²SCAN+rVV10": 9.9, "HSE06-D3(BJ)": 10.1, "rev-vdW-DF2": 10.8, "RPBE": null}, "spread_in_decades": 0.9}, {"celsius": 1600, "log10_per_second": {"r²SCAN+rVV10": 10.4, "HSE06-D3(BJ)": 10.5, "rev-vdW-DF2": 11.2, "RPBE": null}, "spread_in_decades": 0.8}]}, {"of": "Backwards from the path's end over saddle 1.", "rates": [{"celsius": 1100, "log10_per_second": {"r²SCAN+rVV10": 4.7, "HSE06-D3(BJ)": 4.6, "rev-vdW-DF2": 5.5, "RPBE": 5.5}, "spread_in_decades": 0.9}, {"celsius": 1350, "log10_per_second": {"r²SCAN+rVV10": 6.0, "HSE06-D3(BJ)": 5.9, "rev-vdW-DF2": 6.7, "RPBE": 6.7}, "spread_in_decades": 0.8}, {"celsius": 1600, "log10_per_second": {"r²SCAN+rVV10": 6.9, "HSE06-D3(BJ)": 6.8, "rev-vdW-DF2": 7.5, "RPBE": 7.5}, "spread_in_decades": 0.7}]}]}, "states": {"about": "All of these are r²SCAN+rVV10's, unless a key names another method. An atom's number is its place in the cell, and a bonded neighbour is any atom within about 1.3 times the sum of the covalent radii, which at a saddle can be a mere contact. Energies count from the surface before the step, with any arriving gas far away. An imaginary wavenumber is from DFT's curvature along a direction that the optimiser's model gave, so its size is a lower limit. Stiff vibrations are the harmonic ones above 1300 cm⁻¹, of the atoms around the reacting bonds alone. Atoms' moments are Hirshfeld's. A slab's gap and edges are those of the whole thin slab at its k-points, surface states and underside included, so they aren't the material's own. Those points omit Γ, so they can overstate even the slab's gap, and serve only to compare states. Where a molecule has no bound empty level, its LUMO is a state of its box. The dipole is the whole cell's, and is positive where its positive end is on top.", "in_order": [{"state": "the surface before the step", "is": "a minimum", "lengths_Å": {"N126–H127": 1.02}, "stiff_vibrations_per_cm": [1553, 3384, 3486], "bonded_neighbours_Å": {"N126": "H128 1.02, H127 1.02, Al6 2.00, Al10 2.02", "H127": "N126 1.02"}, "bader_charges_e": {"N126": -1.65, "H127": 0.41}, "gap_eV": {"r²SCAN+rVV10": 4.24, "HSE06-D3(BJ)": 5.02}, "band_edges_from_the_vacuum_eV": {"r²SCAN+rVV10": {"highest_filled": -7.56, "lowest_empty": -3.32}, "HSE06-D3(BJ)": {"highest_filled": -8.07, "lowest_empty": -3.04}}, "dipole_e_Å": 0.08}, {"state": "the arriving gas", "is": "a molecule of GaCH₃", "stiff_vibrations_per_cm": [1422, 1423, 2992, 3069, 3071], "bonded_neighbours_Å": {"Ga129": "C130 2.02"}, "bader_charges_e": {"Ga129": 0.51}, "homo_lumo_gap_eV": {"r²SCAN+rVV10": 3.1, "HSE06-D3(BJ)": 3.63}}, {"state": "the adsorbed complex", "is": "a minimum off the path, the lowest that was found with the gas whole, which may lie at another site", "energy_eV": -1.22, "lengths_Å": {"Ga129–N126": 1.97, "Ga129–H123": 1.68}, "stiff_vibrations_per_cm": [1444, 1452, 1534, 3040, 3133, 3143, 3383, 3454], "bonded_neighbours_Å": {"H123": "Ga129 1.68, Al11 1.75", "N126": "H127 1.02, H128 1.02, Al10 1.93, Ga129 1.97", "Ga129": "H123 1.68, H118 1.68, C130 1.93, N126 1.97"}, "bader_charges_e": {"H123": -0.63, "N126": -1.5, "Ga129": 1.41, "sum over the atoms from the gas": 1.11}, "moments_muB": {"cell": 0.0, "Al1": 0.5, "Al6": -0.49}, "gap_eV": {"r²SCAN+rVV10": 1.52, "HSE06-D3(BJ)": 1.98}, "dipole_e_Å": 0.55, "other_bonds_since_the_reactants": "H118–Ga129 and H123–Ga129 formed, and Al6–N126 parted"}, {"state": "the path's start", "is": "a minimum", "energy_eV": -0.18, "lengths_Å": {"Ga129–N126": 1.94, "Ga129–H127": 2.42, "N126–H127": 1.06}, "other_bonds_since_the_reactants": "H119–Ga129 and H121–Ga129 formed, and Al10–N126 parted"}, {"state": "saddle 1", "is": "a saddle", "energy_eV": -0.08, "lengths_Å": {"Ga129–N126": 1.9, "Ga129–H127": 2.53, "N126–H127": 1.27}, "angles_deg": {"H127–N126–Ga129": 105, "N126–H127–Ga129": 46}, "imaginary_wavenumber_per_cm": 1097, "stiff_vibrations_per_cm": [1368, 1450, 1454, 3046, 3137, 3143, 3506], "bonded_neighbours_Å": {"N126": "H128 1.02, H127 1.27, Al6 1.88, Ga129 1.90", "H127": "N126 1.27", "Ga129": "H121 1.71, H119 1.73, N126 1.90, C130 1.93"}, "bader_charges_e": {"N126": -1.57, "H127": 0.06, "Ga129": 1.39, "sum over the atoms from the gas": 1.09}, "gap_eV": {"r²SCAN+rVV10": 1.0, "HSE06-D3(BJ)": 1.42}, "dipole_e_Å": 0.42, "other_bonds_since_the_reactants": "H119–Ga129 and H121–Ga129 formed, and Al10–N126 parted"}, {"state": "intermediate 1", "is": "a minimum", "energy_eV": -2.22, "lengths_Å": {"Ga129–N126": 1.83, "Ga129–H127": 3.71, "N126–H127": 3.35}, "stiff_vibrations_per_cm": [1450, 1455, 1899, 3043, 3136, 3141, 3523], "bonded_neighbours_Å": {"N126": "H128 1.02, Al6 1.81, Ga129 1.83", "H127": "Al10 1.59", "Ga129": "H119 1.77, H121 1.83, N126 1.83, C130 1.93"}, "bader_charges_e": {"N126": -1.7, "H127": -0.75, "Ga129": 1.41, "sum over the atoms from the gas": 1.11}, "gap_eV": {"r²SCAN+rVV10": 3.58, "HSE06-D3(BJ)": 4.41}, "dipole_e_Å": 0.27, "other_bonds_since_the_reactants": "Al10–H127, H119–Ga129 and H121–Ga129 formed, and Al10–N126 parted"}, {"state": "saddle 2", "is": "a saddle", "energy_eV": -1.95, "lengths_Å": {"Ga129–N126": 1.79, "Ga129–H127": 2.8, "N126–H127": 3.04}, "angles_deg": {"H127–N126–Ga129": 65, "N126–H127–Ga129": 35}, "imaginary_wavenumber_per_cm": 58, "stiff_vibrations_per_cm": [1448, 1452, 1815, 3048, 3136, 3147, 3554], "bonded_neighbours_Å": {"N126": "H128 1.01, Ga129 1.79, Al6 1.80", "H127": "Al10 1.60", "Ga129": "H121 1.71, N126 1.79, C130 1.92"}, "bader_charges_e": {"N126": -1.7, "H127": -0.75, "Ga129": 1.43, "sum over the atoms from the gas": 1.14}, "gap_eV": {"r²SCAN+rVV10": 3.59, "HSE06-D3(BJ)": 4.43}, "dipole_e_Å": 0.4, "other_bonds_since_the_reactants": "Al10–H127 and H121–Ga129 formed, and Al10–N126 parted"}, {"state": "the path's end", "is": "a minimum", "energy_eV": -2.32, "lengths_Å": {"Ga129–N126": 1.83, "Ga129–H127": 1.79, "N126–H127": 2.82}, "stiff_vibrations_per_cm": [1447, 1457, 1671, 3047, 3135, 3145, 3564], "bonded_neighbours_Å": {"N126": "H128 1.01, Al6 1.79, Ga129 1.83", "H127": "Al10 1.68, Ga129 1.79", "Ga129": "H127 1.79, H121 1.79, N126 1.83, C130 1.93"}, "bader_charges_e": {"N126": -1.72, "H127": -0.68, "Ga129": 1.44, "sum over the atoms from the gas": 1.13}, "gap_eV": {"r²SCAN+rVV10": 3.26, "HSE06-D3(BJ)": 4.12}, "dipole_e_Å": 0.24, "other_bonds_since_the_reactants": "Al10–H127 and H121–Ga129 formed, and Al10–N126 parted"}]}, "structures": {"about": "Positions in Å of the reacting groups and the atoms that hold them, with the vacuum along +z. The slab is periodic in its plane, so two bonded atoms may be printed a cell apart. The minima and saddles are r²SCAN+rVV10's.", "the path's start": "Al6 3.56 3.12 16.04; Al10 3.62 6.21 16.35; H119 6.16 1.75 17.72; H121 6.27 4.33 17.75; N126 3.75 3.25 17.94; H127 3.55 4.28 18.08; H128 3.05 2.74 18.49; Ga129 5.57 3.07 18.60; C130 6.05 2.96 20.47; H131 7.12 2.82 20.57; H132 5.76 3.89 20.96; H133 5.53 2.13 20.93", "saddle 1": "Al6 3.56 3.14 16.06; Al10 3.60 6.17 16.32; H119 6.15 1.84 17.71; H121 6.29 4.39 17.71; N126 3.76 3.45 17.91; H127 3.66 4.71 17.79; H128 3.00 3.19 18.53; Ga129 5.50 3.16 18.60; C130 6.12 3.09 20.43; H131 7.20 2.95 20.46; H132 5.86 4.02 20.93; H133 5.64 2.26 20.95", "saddle 2": "Al6 3.55 3.11 16.11; Al10 3.60 6.21 16.16; H119 6.29 1.78 17.75; H121 6.17 4.52 17.68; N126 3.64 3.13 17.91; H127 3.80 6.16 17.75; H128 2.82 2.97 18.48; Ga129 5.03 3.86 18.77; C130 5.76 4.21 20.51; H131 6.68 3.63 20.63; H132 6.00 5.27 20.59; H133 5.05 3.93 21.29", "the path's end": "Al6 3.56 3.13 16.13; Al10 3.61 6.21 16.04; H119 6.35 1.60 17.77; H121 6.10 4.80 17.70; N126 3.67 3.38 17.90; H127 3.88 6.18 17.70; H128 3.09 2.88 18.57; Ga129 4.56 4.80 18.61; C130 5.01 5.47 20.37; H131 5.88 4.93 20.74; H132 5.24 6.53 20.30; H133 4.18 5.32 21.05"}, "notes_on_the_results": {"doubts": ["As relaxed, the surface differs from the surface as it was built and described: it has gained 1 Al–N bond.", "The path's start lies 1.05 eV above the adsorbed complex. No path up to it was converged, so a higher saddle may lie there. Or a much easier way may start from that complex.", "In the adsorbed complex the surface's own atoms have moments of 1.4 μB in all, where they had almost none. So an electron has already passed, or a bond has opened, and any value that counts from that state isn't from the unreacted gas."]}, "run_times": ["relaxations with the learned potential PET-MAD and D3(BJ) (128 atoms): 161 s on 8 vCPUs (AMD EPYC).", "search for the step's paths with the learned potential PET-MAD and D3(BJ) (133 atoms): 6,649 s on 16 vCPUs (AMD EPYC).", "r²SCAN+rVV10 relaxation in our DFT code, with the learned potential PET-MAD choosing the steps, 5 runs (128 to 133 atoms): 108 to 634 s each on 16 vCPUs (AMD EPYC, Intel Xeon).", "r²SCAN+rVV10 single point in our DFT code, with a search for lower electronic states, 10 runs (128 to 133 atoms): 90 to 711 s each on 16 vCPUs (AMD EPYC, AMD EPYC 9755, Intel Xeon).", "r²SCAN+rVV10 relaxation of a molecule in our DFT code, with the learned potential PET-MAD choosing the steps (5 atoms): 35 s on 8 vCPUs (AMD EPYC).", "r²SCAN+rVV10 single point of a molecule in our DFT code, with a search for lower electronic states (5 atoms): 47 s on 8 vCPUs (AMD EPYC).", "r²SCAN+rVV10 search for saddles and their ends in our DFT code, with the learned potential PET-MAD choosing the steps (133 atoms): 1,548 s on 16 vCPUs (AMD EPYC).", "rev-vdW-DF2 single point of a molecule in our DFT code, with a search for lower electronic states (5 atoms): 20 s on 8 vCPUs (AMD EPYC).", "RPBE single point of a molecule in our DFT code, with a search for lower electronic states (5 atoms): 14 s on 8 vCPUs (AMD EPYC).", "HSE06-D3(BJ) single point of a molecule in our DFT code, with a search for lower electronic states (5 atoms): 26 s on 8 vCPUs (AMD EPYC).", "rev-vdW-DF2 single point in our DFT code, with a search for lower electronic states (128 atoms): 96 s on 16 vCPUs (Intel Xeon 6975P-C).", "RPBE single point in our DFT code, with a search for lower electronic states (128 atoms): 90 s on 16 vCPUs (Intel Xeon).", "HSE06-D3(BJ) single point in our DFT code, with a search for lower electronic states (128 atoms): 388 s on 16 vCPUs (AMD EPYC).", "rev-vdW-DF2 single points on 5 structures in our DFT code, with a search for lower electronic states (133 atoms): 752 s on 16 vCPUs (Intel Xeon).", "RPBE single points on 5 structures in our DFT code, with a search for lower electronic states (133 atoms): 649 s on 16 vCPUs (Intel Xeon).", "HSE06-D3(BJ) single points on 5 structures in our DFT code, with a search for lower electronic states (133 atoms): 4,531 s on 16 vCPUs (Intel Xeon).", "r²SCAN+rVV10 force constants by finite differences in our DFT code, 6 runs (128 to 133 atoms): 318 to 5,145 s each on 16 vCPUs (AMD EPYC, AMD EPYC 9755, Intel Xeon).", "r²SCAN+rVV10 force constants by finite differences in our DFT code (5 atoms): 143 s on 8 vCPUs (AMD EPYC)."]}